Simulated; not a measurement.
{"formula": "Li4OsO5", "space_group": "I4/m", "property": "band gap", "method": {"name": "HSE06, without phonons or spin–orbit coupling", "program": "dft", "known_error": "In our one test on a magnet of a 4d or 5d metal HSE06's gap was about 2 eV wider than the measured one, and in 44 magnetic insulators of 3d metals it missed by 0.7 eV on average."}, "notes": ["Whether the gap is direct is judged in the zone of the magnetic cell, which is twice as large as the crystal's primitive cell and folds its bands.", "Spin–orbit coupling, which is left out, may change this gap.", "An atomic sphere holds only a third to three quarters of a 4d or 5d ion's spin.", "The remaining notes are on the crystal's structure and ground state.", "The magnetic orders were compared without spin–orbit coupling, which is strong on Os, and can change which is lowest.", "r²SCAN can choose the wrong magnetic order, or give one to a crystal that really has none."], "caution": "Some of these results are doubtful; see the notes after them.", "values": {"band_gap_eV": 1.69, "gap_type": "indirect", "least_direct_gap_eV": 1.84, "band_gap_with_spin_orbit_eV": null, "sizes_of_the_largest_moments_within_atomic_spheres_μB": {"Os": 0.84}}, "structure": {"cell": {"a": 6.58, "c": 3.954}, "sites": [["Li", "8h", 0.1883, 0.3986, 0], ["Os", "2a", 0, 0, 0], ["O", "2b", 0, 0, 0.5], ["O", "8h", 0.0873, 0.7253, 0]], "relaxed_in": "r²SCAN", "starting_structure": "a calculated one, made by putting other elements into a structure from the Materials Project or the Crystallography Open Database and relaxing it with the learned potential PET-OMat"}, "ground_state": {"method": "r²SCAN", "program": "dft", "energy_above_hull_meV_per_atom": 17, "band_gap_eV": 0.51, "band_gap_with_spin_orbit_eV": 0.45, "magnetic_order": "antiferromagnetic"}, "notes_on_the_results": {"notes": ["HSE06 can hold up moments and open a false gap in a compound of a 4d or 5d metal that is really a metal, as many ruthenates and molybdates are.", "HSE06 with spin–orbit coupling isn't set up here for magnets. The change that the coupling makes in r²SCAN would leave a gap of 1.62 eV, but what it does to this partly filled shell there needn't hold in HSE06.", "The remaining notes are on the crystal's structure and ground state.", "The crystal lies 17 meV per atom above another structure of this formula, one from our own calculations in space group P-1."]}, "run_times": {"this_property": ["HSE06 single point with band energies (20 atoms, 48 k-points, bands at 8 k-points, spin-polarised): 28 s on 16 vCPUs (AMD EPYC)."]}}